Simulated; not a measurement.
{"formula": "BiCu3Se4", "space_group": "Pmn2_1", "property": "band gap", "method": {"name": "HSE06, without phonons or spin–orbit coupling", "program": "dft", "known_error": "In our tests HSE06 closed several narrow gaps, of up to 0.3 eV, and an optical one of 0.75 eV. A zero can also be false where the real crystal has a lower symmetry."}, "notes": ["The calculation keeps the crystal's symmetry, so it could miss a gap that needs orbitals or charges to order, or atoms to pair."], "values": {"band_gap_eV": 0.0, "band_gap_with_spin_orbit_eV": null}, "structure": {"cell": {"a": 8.025, "b": 6.895, "c": 6.744}, "sites": [["Bi", "2a", 0, 0.1674, 0], ["Cu", "2a", 0, 0.8248, 0.4987], ["Cu", "4b", 0.2493, 0.3325, 0.4941], ["Se", "2a", 0, 0.1591, 0.4188], ["Se", "2a", 0, 0.7942, 0.8508], ["Se", "4b", 0.2225, 0.6481, 0.3466]], "relaxed_in": "r²SCAN", "starting_structure": "a guess, made by putting other elements into another crystal's structure, and relaxing or resizing it with learned potentials"}, "ground_state": {"method": "r²SCAN", "program": "dft", "energy_above_hull_meV_per_atom": 47, "band_gap_eV": 0.0, "band_gap_with_spin_orbit_eV": 0.0, "magnetic_order": "none"}, "notes_on_the_results": {"notes": ["HSE06 with spin–orbit coupling wasn't run, since so plain a metal would have no gap with it either.", "The remaining notes are on the crystal's structure and ground state.", "Another structure of this formula, one built by analogy with a form of Cu₃SbSe₄, in space group I-42m, lies 9 meV per atom below the crystal."]}, "run_times": {"this_property": ["HSE06 single point with band energies (16 atoms, 54 k-points, bands at 12 k-points): 11 min on 16 vCPUs (AMD EPYC).", "HSE06 single point (16 atoms, 54 k-points): 7.4 min on 16 vCPUs (AMD EPYC).", "Together these used 5.0 vCPU-hours."]}}